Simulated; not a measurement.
{"material": "amorphous Mg₁O₀.₈₆N₀.₁ on GaAs", "family": "amorphous insulators on silicon, germanium and other cubic channels", "design": {"channel": "GaAs", "host": "Mg", "guest": null, "share": 0.4, "nitrogen": 0.1}, "what": "one periodic stack of amorphous Mg₁O₀.₈₆N₀.₁ and GaAs(001), with two interfaces", "formula": "Ga48Mg88As40N10O85", "method": "A stack is periodic, with two abrupt interfaces on GaAs(001), and has no native oxide, interlayer, hydrogen or fixed charge. Both of the channel's faces end in Ga. The insulator has just enough extra anions to take the electrons of the faces' cut bonds. The insulator was melted and quenched between the faces by the learned potential PET-MAD, with every mass set to 25 u, under restraints that keep the channel whole, its back bonds free of anions, the anions apart and the film unpolarised. Then r²SCAN relaxed it for up to about eight steps at one k-point, with the channel's inner planes held, and lined up the two sides by the potentials at their atoms. The insulator's edges are medians over 6 cells of the glass alone, which PET-MAD quenched and r²SCAN relaxed. They are from PBE0 with 1/ε∞ of exact exchange, in one snapshot of PET-MAD's zero-point and 300 K vibrations. The channel's edges are HSE06's at r²SCAN's lattice, with the valence edge raised as spin–orbit coupling raises r²SCAN's. The code is our DFT code, but for the channel's lattice and spin–orbit shift and the glass's ε∞, which are VASP's.", "check_against_measurements": {"summary": "This method failed its check, against internal photoemission from one group on 12 channels and photoemission from seven groups on silicon. Between channels, a change in the insulator's conduction edge over the channel's valence edge was 0.68 eV off (root mean square), where 0.5 was allowed and predicting no change gives 0.70. A change of insulator was 0.69 eV off for electrons, against 0.64, and 0.87 for holes, against 0.92. Without silica, both were about twice as far off as predicting no change. Against internal photoemission, the conduction edges of insulators other than silica lay 0.5 eV too low on silicon, on average, and 0.5 eV too high on germanium. Barriers for holes were 0.7 eV too high on average, and Al₂O₃'s and HfO₂'s on silicon 0.9 to 2.3 eV too high. Nine of the alloy channels weren't compared, SiGe among them. The channel's gap, which the barrier for electrons subtracts, is unchecked, as are the density, the permittivity and the bonds.", "properties": {}}, "caveats": ["The potential feels no long-range field, and it sets where the ions near the interface end up, and so the interface's dipole. Melting eight pairs again in r²SCAN moved their mean barriers by up to 0.7 eV, and the standard errors leave that out.", "A stack has a gap if r²SCAN gives it over 0.3 eV at its one k-point. The others are averaged in, and the mean is unsound if they are the majority.", "By our own rule, a cell is partly crystallised if its cations' strongest Bragg peak is over half a perfect crystal's. Glassy ones have 0.15 to 0.4 of it, and some lie between.", "The hybrid's gaps of these glasses can miss those of real films by about 2 eV either way. Silica's is 9.9 eV against a measured 8.9 (Afanas'ev and Stesmans, 2000)."], "this_stack": {"electron_barrier_ev": 0.819, "hole_barrier_ev": 2.135, "r2scan_gap_at_one_k_point_ev": 1.288}, "mean_of_all_stacks": {"electron_barrier_ev": 1.201, "hole_barrier_ev": 1.752, "percent_with_a_gap": 90.0}, "partly_crystallised": false, "strongest_bragg_peak_of_the_cations": 0.223, "mean_atom_of_the_channel_faces": {"bonds_to_insulator_anions": 1.938, "bonds_to_insulator_cations": 0.375, "bonds_along_the_face": 0.0, "share_with_under_four_bonds": 0.062}, "largest_force_left_ev_angstrom": 0.237, "quench_ps": 13.8, "structure_from_learned_potential": {"lattice_angstrom": [[11.336, 0.0, 0.0], [0.0, 11.336, 0.0], [0.0, 0.0, 33.784]], "sites_fractional": [["Ga", 0.9813, 0.9884, 0.4193], ["Ga", 0.268, 0.3211, 0.4265], ["Ga", 0.0349, 0.5437, 0.4267], ["Ga", 0.2525, 0.7785, 0.4205], ["Ga", 0.4603, 0.9866, 0.4157], ["Ga", 0.7118, 0.1999, 0.4255], ["Ga", 0.4926, 0.4801, 0.4196], ["Ga", 0.7625, 0.788, 0.4247], ["As", 0.1257, 0.398, 0.379], ["As", 0.362, 0.146, 0.3807], ["As", 0.1165, 0.8774, 0.3762], ["As", 0.382, 0.6354, 0.3806], ["As", 0.6225, 0.358, 0.3793], ["As", 0.8692, 0.1276, 0.3794], ["As", 0.6183, 0.8804, 0.3785], ["As", 0.8728, 0.6354, 0.3845], ["Ga", 0.001, 0.256, 0.3376], ["Ga", 0.2489, 0.006, 0.337], ["Ga", 0.9952, 0.748, 0.3358], ["Ga", 0.2576, 0.5106, 0.3365], ["Ga", 0.4965, 0.2458, 0.3351], ["Ga", 0.7486, 0.0011, 0.336], ["Ga", 0.5017, 0.7512, 0.3358], ["Ga", 0.7497, 0.4988, 0.3385], ["As", 0.125, 0.125, 0.2936], ["As", 0.375, 0.375, 0.2936], ["As", 0.125, 0.625, 0.2936], ["As", 0.375, 0.875, 0.2936], ["As", 0.625, 0.125, 0.2936], ["As", 0.875, 0.375, 0.2936], ["As", 0.625, 0.625, 0.2936], ["As", 0.875, 0.875, 0.2936], ["Ga", 0.0, 0.0, 0.2517], ["Ga", 0.25, 0.25, 0.2517], ["Ga", 0.0, 0.5, 0.2517], ["Ga", 0.25, 0.75, 0.2517], ["Ga", 0.5, 0.0, 0.2517], ["Ga", 0.75, 0.25, 0.2517], ["Ga", 0.5, 0.5, 0.2517], ["Ga", 0.75, 0.75, 0.2517], ["As", 0.125, 0.375, 0.2097], ["As", 0.375, 0.125, 0.2097], ["As", 0.125, 0.875, 0.2097], ["As", 0.375, 0.625, 0.2097], ["As", 0.625, 0.375, 0.2097], ["As", 0.875, 0.125, 0.2097], ["As", 0.625, 0.875, 0.2097], ["As", 0.875, 0.625, 0.2097], ["Ga", 0.0, 0.25, 0.1678], ["Ga", 0.25, 0.0, 0.1678], ["Ga", 0.0, 0.75, 0.1678], ["Ga", 0.25, 0.5, 0.1678], ["Ga", 0.5, 0.25, 0.1678], ["Ga", 0.75, 0.0, 0.1678], ["Ga", 0.5, 0.75, 0.1678], ["Ga", 0.75, 0.5, 0.1678], ["As", 0.125, 0.125, 0.1258], ["As", 0.375, 0.375, 0.1258], ["As", 0.125, 0.625, 0.1258], ["As", 0.375, 0.875, 0.1258], ["As", 0.625, 0.125, 0.1258], ["As", 0.875, 0.375, 0.1258], ["As", 0.625, 0.625, 0.1258], ["As", 0.875, 0.875, 0.1258], ["Ga", 0.9987, 0.9995, 0.0828], ["Ga", 0.2513, 0.2461, 0.0835], ["Ga", 0.0017, 0.4986, 0.0809], ["Ga", 0.2507, 0.7492, 0.0849], ["Ga", 0.5056, 0.9967, 0.0862], ["Ga", 0.7543, 0.2471, 0.085], ["Ga", 0.5076, 0.4959, 0.0857], ["Ga", 0.754, 0.751, 0.082], ["As", 0.1216, 0.3587, 0.0372], ["As", 0.3957, 0.1311, 0.046], ["As", 0.1407, 0.8866, 0.0431], ["As", 0.3795, 0.6174, 0.045], ["As", 0.637, 0.3754, 0.0445], ["As", 0.8685, 0.1249, 0.0388], ["As", 0.6358, 0.8916, 0.0414], ["As", 0.8845, 0.6348, 0.0357], ["Ga", 0.98, 0.2401, 0.9901], ["Ga", 0.2944, 0.9987, 0.0036], ["Ga", 0.0527, 0.7436, 0.0001], ["Ga", 0.2944, 0.4524, 0.0085], ["Ga", 0.5121, 0.2546, 0.0], ["Ga", 0.7088, 0.0582, 0.9923], ["Ga", 0.4963, 0.7645, 0.0107], ["Ga", 0.776, 0.4774, 0.0008], ["O", 0.7894, 0.0454, 0.5165], ["Mg", 0.9664, 0.0641, 0.7829], ["O", 0.7933, 0.3548, 0.7904], ["Mg", 0.444, 0.3838, 0.8578], ["O", 0.3136, 0.5163, 0.6179], ["O", 0.8277, 0.2569, 0.8921], ["Mg", 0.1098, 0.2843, 0.8096], ["O", 0.3293, 0.1111, 0.51], ["Mg", 0.2108, 0.4861, 0.5673], ["Mg", 0.9276, 0.2951, 0.7568], ["Mg", 0.9321, 0.9442, 0.4985], ["O", 0.0594, 0.3985, 0.7679], ["Mg", 0.2919, 0.1307, 0.8535], ["N", 0.3357, 0.9112, 0.4454], ["O", 0.6457, 0.5764, 0.7695], ["O", 0.692, 0.2509, 0.6435], ["Mg", 0.7086, 0.986, 0.7562], ["O", 0.3049, 0.5114, 0.8396], ["Mg", 0.8462, 0.0937, 0.914], ["O", 0.2013, 0.1729, 0.5817], ["O", 0.5126, 0.9174, 0.9107], ["Mg", 0.0419, 0.9941, 0.8508], ["Mg", 0.7235, 0.6196, 0.6392], ["O", 0.8021, 0.2798, 0.4646], ["O", 0.9443, 0.5761, 0.5516], ["Mg", 0.8347, 0.3207, 0.6194], ["Mg", 0.7518, 0.217, 0.5163], ["Mg", 0.7068, 0.2545, 0.7028], ["Mg", 0.6262, 0.3782, 0.7744], ["O", 0.75, 0.7243, 0.5921], ["Mg", 0.5452, 0.1207, 0.8169], ["Mg", 0.2267, 0.2511, 0.5238], ["Mg", 0.9375, 0.4221, 0.5324], ["Mg", 0.172, 0.4756, 0.8782], ["Mg", 0.2835, 0.254, 0.9389], ["O", 0.7837, 0.7199, 0.9134], ["Mg", 0.1223, 0.8262, 0.7655], ["O", 0.3343, 0.4398, 0.7447], ["Mg", 0.5602, 0.9062, 0.8541], ["N", 0.0015, 0.1632, 0.835], ["Mg", 0.8703, 0.829, 0.6209], ["O", 0.6448, 0.0695, 0.8636], ["Mg", 0.8094, 0.5278, 0.7819], ["O", 0.1417, 0.649, 0.7754], ["Mg", 0.5853, 0.6503, 0.4878], ["Mg", 0.0492, 0.483, 0.9509], ["O", 0.5817, 0.2766, 0.524], ["O", 0.2493, 0.8725, 0.5482], ["Mg", 0.5063, 0.5396, 0.7274], ["Mg", 0.4189, 0.3961, 0.595], ["Mg", 0.2229, 0.0619, 0.4648], ["O", 0.0532, 0.4077, 0.8471], ["O", 0.6734, 0.5808, 0.5317], ["Mg", 0.8996, 0.6336, 0.8771], ["O", 0.8419, 0.493, 0.6383], ["Mg", 0.0157, 0.293, 0.4713], ["O", 0.0526, 0.0275, 0.4667], ["O", 0.9533, 0.9501, 0.5797], ["O", 0.0481, 0.7993, 0.7132], ["O", 0.532, 0.9582, 0.5199], ["O", 0.4778, 0.9122, 0.6853], ["O", 0.0009, 0.8999, 0.8017], ["Mg", 0.3681, 0.8092, 0.7169], ["Mg", 0.0443, 0.6334, 0.7254], ["Mg", 0.3951, 0.3005, 0.6943], ["Mg", 0.5902, 0.6575, 0.5756], ["O", 0.6999, 0.8302, 0.8271], ["N", 0.6216, 0.1771, 0.9631], ["O", 0.9929, 0.1456, 0.9446], ["O", 0.3924, 0.228, 0.8918], ["O", 0.4122, 0.0137, 0.8406], ["Mg", 0.7453, 0.318, 0.9372], ["O", 0.0477, 0.5929, 0.9026], ["O", 0.7726, 0.9646, 0.9513], ["Mg", 0.7713, 0.0715, 0.6562], ["O", 0.1911, 0.9854, 0.6438], ["Mg", 0.1319, 0.8154, 0.6612], ["Mg", 0.4103, 0.6465, 0.6419], ["Mg", 0.8912, 0.8515, 0.9279], ["N", 0.5175, 0.5235, 0.8904], ["Mg", 0.9775, 0.5745, 0.607], ["O", 0.6799, 0.472, 0.955], ["O", 0.2046, 0.2907, 0.6784], ["O", 0.9102, 0.9683, 0.6613], ["Mg", 0.6671, 0.4215, 0.555], ["Mg", 0.6494, 0.6093, 0.9196], ["Mg", 0.0091, 0.2782, 0.886], ["O", 0.2991, 0.7442, 0.9025], ["O", 0.1336, 0.6169, 0.9781], ["O", 0.054, 0.1492, 0.7416], ["Mg", 0.501, 0.123, 0.5034], ["O", 0.4435, 0.7818, 0.8343], ["O", 0.9028, 0.9574, 0.8832], ["Mg", 0.8878, 0.8531, 0.7021], ["Mg", 0.173, 0.4039, 0.7256], ["O", 0.2475, 0.0884, 0.9615], ["N", 0.669, 0.997, 0.6128], ["Mg", 0.2845, 0.1524, 0.6322], ["Mg", 0.4595, 0.3799, 0.5017], ["O", 0.2012, 0.6202, 0.5338], ["O", 0.6119, 0.5082, 0.457], ["O", 0.2602, 0.2048, 0.8017], ["Mg", 0.5321, 0.9315, 0.5772], ["O", 0.8978, 0.6251, 0.8201], ["Mg", 0.5706, 0.7146, 0.7966], ["O", 0.8736, 0.5829, 0.7312], ["Mg", 0.6552, 0.8468, 0.9355], ["O", 0.1454, 0.3589, 0.9231], ["Mg", 0.3587, 0.8991, 0.6384], ["Mg", 0.8254, 0.2294, 0.832], ["Mg", 0.6109, 0.853, 0.6493], ["Mg", 0.03, 0.0326, 0.6236], ["Mg", 0.5086, 0.0514, 0.7187], ["O", 0.8973, 0.3814, 0.972], ["O", 0.2689, 0.9193, 0.7576], ["Mg", 0.5291, 0.1036, 0.9082], ["O", 0.1804, 0.2381, 0.4626], ["N", 0.9605, 0.481, 0.4716], ["Mg", 0.3249, 0.8902, 0.871], ["O", 0.6021, 0.095, 0.4522], ["Mg", 0.2293, 0.0978, 0.7508], ["O", 0.6854, 0.7798, 0.4731], ["Mg", 0.8202, 0.6856, 0.5392], ["O", 0.1895, 0.9968, 0.8805], ["O", 0.8112, 0.3272, 0.5594], ["Mg", 0.5008, 0.451, 0.9428], ["O", 0.3365, 0.3841, 0.5433], ["Mg", 0.0607, 0.2657, 0.5848], ["Mg", 0.1487, 0.7103, 0.9271], ["O", 0.5442, 0.9955, 0.774], ["O", 0.0551, 0.2989, 0.5283], ["Mg", 0.1153, 0.016, 0.9347], ["O", 0.6836, 0.0826, 0.708], ["O", 0.572, 0.5964, 0.6752], ["Mg", 0.3906, 0.8685, 0.5004], ["N", 0.4707, 0.7709, 0.6014], ["Mg", 0.7952, 0.0082, 0.5712], ["Mg", 0.5888, 0.4048, 0.6551], ["Mg", 0.0442, 0.6362, 0.5054], ["Mg", 0.293, 0.5861, 0.4837], ["O", 0.3782, 0.1641, 0.7293], ["O", 0.4233, 0.6924, 0.5063], ["O", 0.4302, 0.6896, 0.7563], ["O", 0.0486, 0.8391, 0.9508], ["O", 0.0815, 0.4314, 0.6014], ["Mg", 0.3853, 0.2886, 0.7724], ["O", 0.7958, 0.0835, 0.7945], ["O", 0.558, 0.7189, 0.96], ["Mg", 0.3028, 0.5812, 0.7811], ["Mg", 0.287, 0.0357, 0.5614], ["N", 0.3908, 0.3581, 0.977], ["Mg", 0.7275, 0.68, 0.7211], ["O", 0.0298, 0.7427, 0.6184], ["Mg", 0.8574, 0.7865, 0.7986], ["O", 0.4117, 0.0424, 0.6045], ["O", 0.7835, 0.8306, 0.7483], ["N", 0.3683, 0.4273, 0.4534], ["O", 0.9676, 0.199, 0.6291], ["O", 0.9621, 0.786, 0.5186], ["Mg", 0.4036, 0.9123, 0.7923], ["O", 0.2936, 0.7538, 0.6688], ["O", 0.5162, 0.2954, 0.811], ["Mg", 0.6756, 0.9536, 0.4835], ["Mg", 0.7799, 0.9805, 0.8415], ["Mg", 0.3981, 0.6365, 0.8667], ["Mg", 0.5553, 0.1448, 0.6216], ["O", 0.0842, 0.5081, 0.6893], ["Mg", 0.0309, 0.2124, 0.6852], ["Mg", 0.3306, 0.7215, 0.5582], ["O", 0.158, 0.655, 0.45], ["O", 0.3761, 0.8628, 0.9891], ["N", 0.5664, 0.3621, 0.717], ["Mg", 0.0714, 0.824, 0.5638], ["O", 0.8807, 0.3007, 0.7026], ["O", 0.7617, 0.7645, 0.6704], ["Mg", 0.7814, 0.4549, 0.4552], ["Mg", 0.0471, 0.5316, 0.8062], ["O", 0.8536, 0.9124, 0.4443], ["Mg", 0.4171, 0.8011, 0.9383], ["Mg", 0.1813, 0.4434, 0.6471], ["O", 0.4367, 0.2743, 0.6376], ["Mg", 0.9124, 0.4668, 0.6897], ["O", 0.5756, 0.4798, 0.6006]]}, "structure_after_r2scan": {"lattice_angstrom": [[11.336, 0.0, 0.0], [0.0, 11.336, 0.0], [0.0, 0.0, 33.784]], "sites_fractional": [["Ga", 0.9778, 0.9865, 0.418], ["Ga", 0.2772, 0.3085, 0.4243], ["Ga", 0.033, 0.5376, 0.4238], ["Ga", 0.2531, 0.7749, 0.4194], ["Ga", 0.4665, 0.986, 0.4176], ["Ga", 0.6934, 0.1948, 0.423], ["Ga", 0.4949, 0.4813, 0.4184], ["Ga", 0.761, 0.7791, 0.4254], ["As", 0.1279, 0.3907, 0.3786], ["As", 0.3653, 0.14, 0.3796], ["As", 0.1158, 0.8766, 0.3758], ["As", 0.3797, 0.6328, 0.3797], ["As", 0.6153, 0.3541, 0.3769], ["As", 0.8639, 0.1275, 0.3796], ["As", 0.6177, 0.8749, 0.3789], ["As", 0.8734, 0.6339, 0.3828], ["Ga", 0.9993, 0.2541, 0.338], ["Ga", 0.2478, 0.0041, 0.3371], ["Ga", 0.9954, 0.7476, 0.3355], ["Ga", 0.2562, 0.5084, 0.3364], ["Ga", 0.493, 0.2426, 0.3335], ["Ga", 0.7468, 0.9979, 0.3366], ["Ga", 0.5006, 0.7496, 0.3357], ["Ga", 0.7488, 0.4966, 0.3392], ["As", 0.125, 0.125, 0.2936], ["As", 0.375, 0.375, 0.2936], ["As", 0.125, 0.625, 0.2936], ["As", 0.375, 0.875, 0.2936], ["As", 0.625, 0.125, 0.2936], ["As", 0.875, 0.375, 0.2936], ["As", 0.625, 0.625, 0.2936], ["As", 0.875, 0.875, 0.2936], ["Ga", 0.0, 0.0, 0.2517], ["Ga", 0.25, 0.25, 0.2517], ["Ga", 0.0, 0.5, 0.2517], ["Ga", 0.25, 0.75, 0.2517], ["Ga", 0.5, 0.0, 0.2517], ["Ga", 0.75, 0.25, 0.2517], ["Ga", 0.5, 0.5, 0.2517], ["Ga", 0.75, 0.75, 0.2517], ["As", 0.125, 0.375, 0.2097], ["As", 0.375, 0.125, 0.2097], ["As", 0.125, 0.875, 0.2097], ["As", 0.375, 0.625, 0.2097], ["As", 0.625, 0.375, 0.2097], ["As", 0.875, 0.125, 0.2097], ["As", 0.625, 0.875, 0.2097], ["As", 0.875, 0.625, 0.2097], ["Ga", 0.0, 0.25, 0.1678], ["Ga", 0.25, 0.0, 0.1678], ["Ga", 0.0, 0.75, 0.1678], ["Ga", 0.25, 0.5, 0.1678], ["Ga", 0.5, 0.25, 0.1678], ["Ga", 0.75, 0.0, 0.1678], ["Ga", 0.5, 0.75, 0.1678], ["Ga", 0.75, 0.5, 0.1678], ["As", 0.125, 0.125, 0.1258], ["As", 0.375, 0.375, 0.1258], ["As", 0.125, 0.625, 0.1258], ["As", 0.375, 0.875, 0.1258], ["As", 0.625, 0.125, 0.1258], ["As", 0.875, 0.375, 0.1258], ["As", 0.625, 0.625, 0.1258], ["As", 0.875, 0.875, 0.1258], ["Ga", 0.9996, 0.9975, 0.0822], ["Ga", 0.2519, 0.2445, 0.0834], ["Ga", 0.0022, 0.4968, 0.0806], ["Ga", 0.2519, 0.7475, 0.0846], ["Ga", 0.506, 0.9959, 0.0861], ["Ga", 0.755, 0.2458, 0.0844], ["Ga", 0.5077, 0.4951, 0.0852], ["Ga", 0.7554, 0.7493, 0.0817], ["As", 0.1207, 0.3545, 0.0366], ["As", 0.3934, 0.1268, 0.0452], ["As", 0.1399, 0.8816, 0.0418], ["As", 0.3776, 0.6135, 0.0437], ["As", 0.6343, 0.3714, 0.0434], ["As", 0.8664, 0.1198, 0.0378], ["As", 0.6346, 0.8879, 0.0408], ["As", 0.884, 0.6301, 0.0345], ["Ga", 0.98, 0.2335, 0.9891], ["Ga", 0.2949, 0.9905, 0.0028], ["Ga", 0.0538, 0.7343, 0.9991], ["Ga", 0.2922, 0.448, 0.007], ["Ga", 0.5095, 0.2484, 0.9991], ["Ga", 0.7055, 0.0494, 0.9918], ["Ga", 0.496, 0.7592, 0.0099], ["Ga", 0.7757, 0.471, 0.9997], ["O", 0.7866, 0.04, 0.516], ["Mg", 0.9582, 0.0426, 0.7854], ["O", 0.7748, 0.3441, 0.7911], ["Mg", 0.4378, 0.3714, 0.858], ["O", 0.2924, 0.4833, 0.6189], ["O", 0.8205, 0.2461, 0.8934], ["Mg", 0.0897, 0.2581, 0.8085], ["O", 0.3157, 0.082, 0.514], ["Mg", 0.1957, 0.463, 0.5671], ["Mg", 0.899, 0.2665, 0.7573], ["Mg", 0.9262, 0.9325, 0.4967], ["O", 0.0327, 0.3699, 0.7664], ["Mg", 0.2843, 0.1159, 0.8556], ["N", 0.3346, 0.909, 0.4436], ["O", 0.6567, 0.5993, 0.7629], ["O", 0.6756, 0.2438, 0.6408], ["Mg", 0.7032, 0.978, 0.7546], ["O", 0.3019, 0.4919, 0.8368], ["Mg", 0.8479, 0.0818, 0.9136], ["O", 0.1676, 0.1359, 0.5854], ["O", 0.5084, 0.9038, 0.9089], ["Mg", 0.0374, 0.9765, 0.8526], ["Mg", 0.7185, 0.6261, 0.6414], ["O", 0.7696, 0.2801, 0.4616], ["O", 0.9308, 0.5603, 0.5477], ["Mg", 0.8069, 0.3151, 0.6104], ["Mg", 0.7339, 0.2066, 0.5117], ["Mg", 0.6873, 0.234, 0.6992], ["Mg", 0.6116, 0.3463, 0.7731], ["O", 0.7394, 0.7004, 0.5895], ["Mg", 0.5328, 0.107, 0.8169], ["Mg", 0.2085, 0.2163, 0.5278], ["Mg", 0.9249, 0.4059, 0.5279], ["Mg", 0.1663, 0.4609, 0.8757], ["Mg", 0.2811, 0.2457, 0.9391], ["O", 0.7814, 0.7086, 0.9117], ["Mg", 0.1175, 0.8019, 0.7643], ["O", 0.3042, 0.3978, 0.7413], ["Mg", 0.5574, 0.8944, 0.8527], ["N", 0.9834, 0.1426, 0.8375], ["Mg", 0.8495, 0.8169, 0.6128], ["O", 0.6383, 0.0613, 0.8616], ["Mg", 0.8001, 0.515, 0.7791], ["O", 0.1346, 0.6232, 0.7719], ["Mg", 0.5754, 0.6483, 0.4848], ["Mg", 0.0475, 0.4731, 0.9498], ["O", 0.5594, 0.2571, 0.5211], ["O", 0.2313, 0.8496, 0.5443], ["Mg", 0.5315, 0.5426, 0.7233], ["Mg", 0.4003, 0.3642, 0.5978], ["Mg", 0.2192, 0.0471, 0.465], ["O", 0.0476, 0.3888, 0.8455], ["O", 0.6539, 0.5643, 0.5274], ["Mg", 0.8964, 0.6209, 0.8753], ["O", 0.8169, 0.4774, 0.638], ["Mg", 0.0321, 0.2875, 0.4684], ["O", 0.0475, 0.0244, 0.4657], ["O", 0.9477, 0.9313, 0.5801], ["O", 0.0501, 0.7787, 0.7097], ["O", 0.5284, 0.9385, 0.5209], ["O", 0.4712, 0.8924, 0.6863], ["O", 0.0028, 0.8808, 0.8028], ["Mg", 0.3606, 0.7825, 0.7157], ["Mg", 0.0417, 0.6095, 0.7209], ["Mg", 0.4003, 0.293, 0.698], ["Mg", 0.5783, 0.6293, 0.5756], ["O", 0.6964, 0.8261, 0.8237], ["N", 0.6175, 0.168, 0.9623], ["O", 0.9931, 0.1373, 0.9436], ["O", 0.3885, 0.2164, 0.8912], ["O", 0.4048, 0.0013, 0.84], ["Mg", 0.7414, 0.3063, 0.9389], ["O", 0.0456, 0.5811, 0.9001], ["O", 0.7696, 0.9558, 0.9507], ["Mg", 0.7895, 0.0888, 0.6496], ["O", 0.1937, 0.9505, 0.6373], ["Mg", 0.1315, 0.7883, 0.6567], ["Mg", 0.3968, 0.6202, 0.6374], ["Mg", 0.8878, 0.8389, 0.9281], ["N", 0.5137, 0.5137, 0.8888], ["Mg", 0.9563, 0.5571, 0.6041], ["O", 0.6782, 0.4633, 0.954], ["O", 0.1585, 0.2426, 0.6734], ["O", 0.9369, 0.008, 0.6694], ["Mg", 0.6396, 0.4042, 0.5482], ["Mg", 0.647, 0.5997, 0.9186], ["Mg", 0.004, 0.2636, 0.8868], ["O", 0.2972, 0.7296, 0.9007], ["O", 0.1325, 0.6075, 0.9761], ["O", 0.0487, 0.1256, 0.7463], ["Mg", 0.4869, 0.1002, 0.5082], ["O", 0.4406, 0.7706, 0.8318], ["O", 0.8942, 0.9409, 0.8825], ["Mg", 0.9059, 0.8655, 0.6996], ["Mg", 0.1438, 0.3576, 0.7228], ["O", 0.2485, 0.0799, 0.9604], ["N", 0.6807, 0.9861, 0.6126], ["Mg", 0.2681, 0.1299, 0.6365], ["Mg", 0.4214, 0.3453, 0.5031], ["O", 0.1959, 0.5897, 0.5298], ["O", 0.6265, 0.5363, 0.4444], ["O", 0.2417, 0.1775, 0.8034], ["Mg", 0.5416, 0.9017, 0.5789], ["O", 0.8914, 0.6101, 0.818], ["Mg", 0.5633, 0.7089, 0.7937], ["O", 0.8727, 0.5627, 0.7281], ["Mg", 0.6521, 0.8381, 0.9352], ["O", 0.1421, 0.3486, 0.922], ["Mg", 0.3629, 0.8682, 0.6361], ["Mg", 0.8145, 0.2216, 0.8342], ["Mg", 0.6346, 0.8973, 0.6639], ["Mg", 0.0397, 0.0215, 0.6182], ["Mg", 0.4889, 0.0327, 0.7193], ["O", 0.8956, 0.3737, 0.971], ["O", 0.2644, 0.8974, 0.7561], ["Mg", 0.5269, 0.0943, 0.9081], ["O", 0.1945, 0.227, 0.4628], ["N", 0.9595, 0.4646, 0.4674], ["Mg", 0.3232, 0.878, 0.8715], ["O", 0.588, 0.0791, 0.4509], ["Mg", 0.2194, 0.0741, 0.7525], ["O", 0.6932, 0.7716, 0.4755], ["Mg", 0.8046, 0.6707, 0.5347], ["O", 0.1858, 0.9815, 0.8815], ["O", 0.7892, 0.3219, 0.5521], ["Mg", 0.4994, 0.446, 0.9426], ["O", 0.3128, 0.3459, 0.5468], ["Mg", 0.0336, 0.244, 0.5818], ["Mg", 0.1456, 0.6991, 0.9252], ["O", 0.5373, 0.9821, 0.7732], ["O", 0.0424, 0.2778, 0.5256], ["Mg", 0.1145, 0.004, 0.936], ["O", 0.6649, 0.0558, 0.7015], ["O", 0.5662, 0.5808, 0.6675], ["Mg", 0.3786, 0.8621, 0.5006], ["N", 0.449, 0.742, 0.5943], ["Mg", 0.8134, 0.0361, 0.5731], ["Mg", 0.5976, 0.4078, 0.6518], ["Mg", 0.0372, 0.6206, 0.5039], ["Mg", 0.2864, 0.5749, 0.4787], ["O", 0.3658, 0.1491, 0.73], ["O", 0.4086, 0.6861, 0.4985], ["O", 0.4229, 0.6582, 0.7535], ["O", 0.0479, 0.8292, 0.9495], ["O", 0.056, 0.4079, 0.5989], ["Mg", 0.3582, 0.2675, 0.7751], ["O", 0.7884, 0.0825, 0.7908], ["O", 0.5579, 0.7088, 0.9593], ["Mg", 0.2939, 0.5485, 0.7751], ["Mg", 0.2737, 0.0026, 0.567], ["N", 0.3885, 0.352, 0.9757], ["Mg", 0.7558, 0.6888, 0.7225], ["O", 0.0135, 0.7231, 0.6163], ["Mg", 0.8547, 0.776, 0.7992], ["O", 0.4136, 0.0169, 0.6036], ["O", 0.8047, 0.8387, 0.747], ["N", 0.3726, 0.4209, 0.4518], ["O", 0.9062, 0.1667, 0.6103], ["O", 0.9548, 0.7717, 0.5158], ["Mg", 0.3945, 0.9013, 0.7924], ["O", 0.2908, 0.7274, 0.6672], ["O", 0.4984, 0.278, 0.8097], ["Mg", 0.6704, 0.9424, 0.4864], ["Mg", 0.7755, 0.9761, 0.8402], ["Mg", 0.3925, 0.6225, 0.8634], ["Mg", 0.5459, 0.1257, 0.622], ["O", 0.0696, 0.4748, 0.6873], ["Mg", 0.0085, 0.155, 0.6906], ["Mg", 0.3199, 0.7016, 0.5525], ["O", 0.1539, 0.6471, 0.446], ["O", 0.3767, 0.8558, 0.9869], ["N", 0.5672, 0.3587, 0.7154], ["Mg", 0.0598, 0.8061, 0.5623], ["O", 0.8642, 0.2642, 0.7011], ["O", 0.7705, 0.774, 0.6699], ["Mg", 0.7772, 0.4519, 0.4521], ["Mg", 0.0364, 0.5084, 0.8029], ["O", 0.854, 0.9047, 0.4416], ["Mg", 0.4152, 0.7843, 0.9373], ["Mg", 0.1575, 0.4044, 0.6451], ["O", 0.4137, 0.2428, 0.6408], ["Mg", 0.8982, 0.4366, 0.6881], ["O", 0.5521, 0.4504, 0.5956]]}, "definitions": "The barrier for holes is the channel's valence edge less the insulator's, and that for electrons is the insulator's conduction edge less the channel's. By our own rule, the glass's valence edge passes over one filled level for every 20 anions, which in oxides usually puts it 0.2 to 0.7 eV under the highest, and with nitrogen can put it further. Its conduction edge passes over up to as many empty levels that are spread over fewer than ten atoms.", "run_times": ["r²SCAN and HSE06 on the channel's crystal in our DFT code (8 atoms): 46 s on 16 vCPUs (Intel Xeon).", "melt, quench and vibrations of the glass with PET-MAD, 6 runs (133 atoms): 2,557 to 3,021 s each on 4 vCPUs (AMD EPYC).", "r²SCAN relaxation of the glass in our DFT code, 6 runs (133 atoms): 213 to 528 s each on 16 vCPUs (AMD EPYC).", "levels of the glass in our DFT code, once with HSE06 and twice with dielectric-dependent PBE0, 6 runs (133 atoms): 305 to 602 s each on 16 vCPUs (AMD EPYC).", "melt and quench of the insulator on the channel with PET-MAD, 10 runs (271 atoms): 662 to 1,746 s each on 16 vCPUs (AMD EPYC, Intel Xeon).", "r²SCAN relaxation of the stack in our DFT code, 10 runs (271 atoms): 202 to 1,113 s each on 16 vCPUs (AMD EPYC, Intel Xeon)."]}